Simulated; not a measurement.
{"material": "Co(0001) on TaSi₂(11−21) (C40 structure)", "family": "metal films on ceramics with which they would react", "design": {"metal": "Co(0001)", "substrate": "TaSi2(11-21)"}, "interface": "Co(0001) on TaSi₂(11−21) (C40 structure)", "metal_structure": "hcp", "model": "A clean film on a clean face, at 0 K. It is strained to a common cell with at least six of its atoms to a layer, and never to a smaller one or a multiple of that, even where the two lattices match, so it usually meets the face at many different sites. The work of adhesion is the work to part them, or twice the metal's surface energy if that is less. The contact angle follows from it by the Young–Dupré equation.", "method": "r²SCAN+rVV10 with PAW at 450 eV, in the DFT code. The learned potential PET-MAD searched for the face's reconstruction and the film's placing, and DFT relaxed the lowest that it found, with the ceramic's lower half held and the film's outer layers rigid. There is no dipole correction. Each material's crystal and surface energy, and an insulator's band edges, were calculated once beforehand, and aren't among this design's timed runs.", "check_against_measurements": {"summary": "This method failed its check. On 45 pairs that would react, changes in the work of adhesion were 1.3 J/m² from those of liquid drops, mostly read at second hand, where 0.45 was allowed and predicting none gives 0.94. Under half of the large changes had the right sign. The drops' works were divided by 0.78, for temperature. A real drop lies on the products of its reaction, while this film lies on the unreacted crystal. The angle was not scored, and the height and any barrier are unchecked.", "properties": {}}, "known_limit": "The work to part is the strained film's, while the metal's surface energy is the unstrained one. The contact angle, the cap on the work of adhesion and any interface energy therefore mix the two, and may be biased where the strain changes the film's area by over 5%, as it does in this cell. The size of that bias wasn't calculated.", "warnings": ["The pair was screened for reactions by a potential with no spin, which can miss this metal's."], "work_of_adhesion_J_per_m2": 4.26, "work_to_part_J_per_m2": 4.26, "work_to_part_before_sides_relax_J_per_m2": 4.91, "work_to_part_by_PET_MAD_J_per_m2": 4.82, "given_back_as_sides_relax_J_per_m2": {"film": 0.46, "ceramic": 0.18}, "contact_angle_degrees": 48, "metal_surface_energy_J_per_m2": 2.55, "ceramic_surface_energy_mean_of_both_faces_J_per_m2": 2.35, "first_layer_above_highest_ceramic_atom_angstrom": 1.83, "first_layer_to_nearest_ceramic_atom": {"Co–Si": {"least_angstrom": 2.25, "mean_angstrom": 2.57, "film_atoms": 12, "film_atoms_near_the_least": 10, "near_means_within_angstrom": 0.35}, "Co–Ta": {"least_angstrom": 2.46, "mean_angstrom": 2.94, "film_atoms": 12, "film_atoms_near_the_least": 4, "near_means_within_angstrom": 0.35}}, "in_the_top_angstrom_of_a_cell_of_the_bare_face": "6 Si and 3 Ta", "area_angstrom2": 57.6, "film_principal_strains": [-0.033, -0.0566], "angle_as_laid_between_film_shortest_in_plane_bond_and_face_shortest_repeat_degrees": 30.0, "k_mesh": [4, 4, 1], "crystals": ["TaSi₂ is indexed in P6422, with a = 4.767 Å, c = 6.556 Å, as DFT relaxed it. It started from the Crystallography Open Database's entry 1532207, which PET-MAD relaxed first."], "structure_relaxed_by_PET_MAD": {"cell_angstrom": [[3.901, 7.105, 0.0], [-8.105, 0.0, 0.0], [0.0, 0.0, 26.268]], "elements": ["Si", "Ta", "Si", "Ta", "Si", "Si", "Si", "Ta", "Si", "Si", "Ta", "Si", "Ta", "Si", "Si", "Si", "Ta", "Si", "Si", "Ta", "Si", "Ta", "Si", "Si", "Si", "Ta", "Si", "Si", "Ta", "Si", "Ta", "Si", "Si", "Si", "Ta", "Si", "Co", "Co", "Co", "Co", "Co", "Co", "Co", "Co", "Co", "Co", "Co", "Co", "Co", "Co", "Co", "Co", "Co", "Co", "Co", "Co", "Co", "Co", "Co", "Co", "Co", "Co", "Co", "Co", "Co", "Co", "Co", "Co", "Co", "Co", "Co", "Co", "Co", "Co", "Co", "Co", "Co", "Co", "Co", "Co", "Co", "Co", "Co", "Co"], "positions_angstrom": [[-1.431, 4.74, 5.5], [0.03, 2.428, 5.718], [-6.653, 0.162, 5.658], [1.06, 5.326, 5.982], [-4.109, 0.518, 5.812], [-5.607, 3.129, 5.872], [-2.431, 2.537, 6.167], [-3.832, 4.926, 6.389], [-1.007, 0.098, 6.205], [-6.672, 1.582, 7.733], [-1.391, 6.362, 7.795], [-0.016, 4.035, 7.862], [-4.177, 2.273, 8.046], [1.133, 6.946, 8.087], [2.431, 4.708, 8.165], [-3.903, 6.522, 8.469], [-1.067, 1.767, 8.523], [-2.434, 4.117, 8.577], [0.009, 5.576, 9.959], [1.398, 3.216, 10.04], [-5.288, 0.906, 10.039], [2.466, 6.256, 10.402], [-4.186, 3.83, 10.364], [-2.852, 1.549, 10.356], [-1.115, 3.388, 10.694], [-2.474, 5.73, 10.745], [0.358, 0.946, 10.817], [-5.248, 2.445, 12.131], [-3.901, 0.122, 12.249], [1.468, 4.878, 12.27], [-2.788, 3.012, 12.683], [-4.257, 5.43, 12.642], [-1.424, 0.615, 12.754], [-6.429, 0.174, 12.863], [0.326, 2.605, 12.898], [-1.098, 4.977, 12.886], [-1.296, 6.395, 14.694], [4.729, 7.632, 14.848], [2.794, 6.365, 14.589], [0.739, 7.591, 14.704], [-1.344, 8.732, 14.283], [2.708, 8.782, 14.8], [0.545, 9.918, 15.035], [6.697, 11.061, 13.982], [4.825, 10.03, 15.133], [2.637, 11.051, 14.829], [-3.326, 5.136, 14.767], [0.72, 5.183, 14.357], [0.09, 6.312, 16.68], [-1.99, 7.51, 16.74], [4.09, 6.309, 16.746], [2.068, 7.468, 16.738], [0.002, 8.63, 16.789], [4.058, 8.688, 16.851], [2.009, 9.863, 16.831], [-0.058, 11.109, 16.826], [6.158, 9.852, 16.848], [3.987, 11.115, 16.865], [-1.943, 5.165, 16.745], [2.093, 5.066, 16.471], [-1.29, 6.329, 18.764], [4.764, 7.513, 18.764], [2.763, 6.329, 18.764], [0.711, 7.513, 18.764], [-1.34, 8.697, 18.764], [2.712, 8.697, 18.764], [0.66, 9.881, 18.764], [6.714, 11.065, 18.764], [4.713, 9.881, 18.764], [2.662, 11.065, 18.764], [-3.291, 5.144, 18.764], [0.762, 5.144, 18.764], [0.061, 6.329, 20.768], [-1.99, 7.513, 20.768], [4.114, 6.329, 20.768], [2.062, 7.513, 20.768], [0.01, 8.697, 20.768], [4.063, 8.697, 20.768], [2.011, 9.881, 20.768], [-0.04, 11.065, 20.768], [6.064, 9.881, 20.768], [4.012, 11.065, 20.768], [-1.94, 5.144, 20.768], [2.113, 5.144, 20.768]]}, "structure_relaxed_by_DFT": {"cell_angstrom": [[3.901, 7.105, 0.0], [-8.105, 0.0, 0.0], [0.0, 0.0, 26.268]], "elements": ["Si", "Ta", "Si", "Ta", "Si", "Si", "Si", "Ta", "Si", "Si", "Ta", "Si", "Ta", "Si", "Si", "Si", "Ta", "Si", "Si", "Ta", "Si", "Ta", "Si", "Si", "Si", "Ta", "Si", "Si", "Ta", "Si", "Ta", "Si", "Si", "Si", "Ta", "Si", "Co", "Co", "Co", "Co", "Co", "Co", "Co", "Co", "Co", "Co", "Co", "Co", "Co", "Co", "Co", "Co", "Co", "Co", "Co", "Co", "Co", "Co", "Co", "Co", "Co", "Co", "Co", "Co", "Co", "Co", "Co", "Co", "Co", "Co", "Co", "Co", "Co", "Co", "Co", "Co", "Co", "Co", "Co", "Co", "Co", "Co", "Co", "Co"], "positions_angstrom": [[-1.431, 4.74, 5.5], [0.03, 2.428, 5.718], [-6.653, 0.162, 5.658], [1.06, 5.326, 5.982], [-4.109, 0.518, 5.812], [-5.607, 3.129, 5.872], [-2.431, 2.537, 6.167], [-3.832, 4.926, 6.389], [-1.007, 0.098, 6.205], [-6.672, 1.582, 7.733], [-1.391, 6.362, 7.795], [-0.016, 4.035, 7.862], [-4.177, 2.273, 8.046], [1.133, 6.946, 8.087], [2.431, 4.708, 8.165], [-3.903, 6.522, 8.469], [-1.067, 1.767, 8.523], [-2.434, 4.117, 8.577], [0.001, 5.563, 9.969], [1.41, 3.22, 10.039], [-5.285, 0.891, 10.044], [2.463, 6.252, 10.436], [-4.173, 3.811, 10.389], [-2.847, 1.561, 10.394], [-1.106, 3.374, 10.721], [-2.477, 5.726, 10.785], [0.363, 0.966, 10.826], [-5.258, 2.425, 12.159], [-3.893, 0.074, 12.198], [1.463, 4.824, 12.278], [-2.788, 3.034, 12.707], [-4.266, 5.483, 12.676], [-1.425, 0.65, 12.788], [-6.426, 0.219, 12.893], [0.329, 2.598, 12.917], [-1.098, 4.966, 12.964], [-1.277, 6.403, 14.855], [4.756, 7.642, 14.982], [2.812, 6.378, 14.741], [0.802, 7.589, 14.722], [-1.296, 8.722, 14.387], [2.738, 8.809, 14.991], [0.515, 9.912, 15.187], [6.739, 11.067, 14.006], [4.948, 10.061, 15.239], [2.654, 11.073, 15.024], [-3.316, 5.128, 14.9], [0.749, 5.187, 14.442], [0.17, 6.278, 16.779], [-1.917, 7.509, 16.868], [4.163, 6.33, 16.953], [2.15, 7.442, 16.917], [0.097, 8.61, 16.995], [4.13, 8.705, 17.021], [2.075, 9.87, 17.018], [0.032, 11.103, 17.068], [6.235, 9.839, 17.058], [4.078, 11.098, 17.047], [-1.875, 5.18, 16.961], [2.202, 5.037, 16.573], [-1.24, 6.349, 19.065], [4.814, 7.533, 19.065], [2.813, 6.349, 19.065], [0.762, 7.533, 19.065], [-1.29, 8.717, 19.065], [2.762, 8.717, 19.065], [0.711, 9.902, 19.065], [6.764, 11.086, 19.065], [4.764, 9.902, 19.065], [2.712, 11.086, 19.065], [-3.24, 5.165, 19.065], [0.812, 5.165, 19.065], [0.112, 6.349, 21.069], [-1.94, 7.533, 21.069], [4.164, 6.349, 21.069], [2.112, 7.533, 21.069], [0.061, 8.717, 21.069], [4.113, 8.717, 21.069], [2.062, 9.902, 21.069], [0.01, 11.086, 21.069], [6.114, 9.902, 21.069], [4.063, 11.086, 21.069], [-1.89, 5.165, 21.069], [2.163, 5.165, 21.069]]}, "notes_on_the_results": {"warnings": ["By PET-MAD's energies of known phases, these two would react, by 0.54 eV an atom. This is their contact before any new phase has grown."]}, "run_times": ["search of a film's placings with PET-MAD (84 atoms): 69 s on 16 vCPUs (Intel Xeon).", "r²SCAN+rVV10 relaxation of a slab, 5 runs (36 to 84 atoms): 39 to 2,331 s each on 16 vCPUs (AMD EPYC, Intel Xeon)."]}